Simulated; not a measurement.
{"formula": "NbSe2Br2", "space_group": "C2/m", "property": "effective masses", "method": {"name": "r²SCAN+rVV10 without spin–orbit coupling or phonons, as the bare bands' conductivity masses, averaged over each edge's carriers at 300 K", "program": "The DFT code and BoltzTraP2 26.3.1", "known_error": "In our tests against HSE06 with spin–orbit coupling, r²SCAN's mean masses were 8% off for the electrons of 12 semiconductors and 13% off for the holes of nine, which were mostly too light."}, "notes": ["The layers lie in the ab plane.", "A carrier's mass is the harmonic mean over directions.", "The distance to the next band is the least at one k-point, among the states within 0.1 eV of the edge.", "Coordinates of k are in the reciprocal axes of the conventional cell."], "caution": "The crystal's structure or ground state is in some doubt; see the notes after the results.", "structure": {"cell": {"a": 6.666, "b": 11.697, "c": 7.106, "beta": 111.7}, "sites": [["Nb", "4g", 0, 0.1256, 0], ["Se", "4i", 0.1447, 0, 0.3309], ["Se", "4i", 0.3488, 0, 0.1341], ["Br", "8j", 0.2216, 0.2083, 0.7681]], "relaxed_in": "r²SCAN+rVV10", "starting_structure": "a measured one from the Crystallography Open Database"}, "values": {"electron_mass_mₑ": 0.86, "electron_masses_by_direction_mₑ": {"at 34° from c": 0.33, "at 34° from the normal to the bc plane": 3.2, "along b": 6.6}, "electron_mass_within_layers_mₑ": 0.87, "electron_density_of_states_mass_mₑ": 5.1, "effective_density_of_conduction_states_at_300_K_per_cm3": 2.9e+20, "conduction_bottom_at": "near k = (0.21, 0.54, 0.28)", "distance_to_the_next_conduction_band_eV": 0.63, "hole_mass_mₑ": 2.0, "hole_masses_by_direction_mₑ": {"at 33° from the normal to the ab plane": 0.93, "along b": 4.1, "at 33° from a": 5.5}, "hole_mass_within_layers_mₑ": 2.9, "hole_density_of_states_mass_mₑ": 3.4, "effective_density_of_valence_states_at_300_K_per_cm3": 1.6e+20, "valence_top_at": "near k = (0.01, 0.74, −0.5)", "distance_to_the_next_valence_band_eV": 0.79}, "ground_state": {"method": "r²SCAN+rVV10", "program": "dft", "energy_above_hull_meV_per_atom": 0, "magnetic_order": "none"}, "notes_on_the_results": {"notes": ["The remaining notes are on the crystal's structure and ground state.", "At its size, the gap in r²SCAN+rVV10 is typically 20 to 40% too narrow, by our tests, and can be under half the real one."]}, "run_times": {"this_property": ["r²SCAN+rVV10 single point with band energies, 5 runs (10 atoms, 36 k-points): from 5 s (bands at 77 k-points) to 12 s (bands at 320 k-points) on 16 vCPUs (AMD EPYC), summing to 50 s.", "r²SCAN+rVV10 single point with band energies (10 atoms, 36 k-points, bands at 2 k-points): 7 s on 4 vCPUs (AMD EPYC).", "BoltzTraP2, band interpolation and Boltzmann transport (10 atoms, 2 bands, 593 irreducible k-points): 5 s on 4 vCPUs (AMD EPYC).", "Together these used 14 vCPU-minutes."]}}